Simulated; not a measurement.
{"formula": "Si2ON2", "space_group": "Cmc2_1", "property": "the elastic constants, and the bulk, shear and Young's moduli", "method": {"name": "small strains, starting from the crystal as relaxed in vdW-DF2", "program": "VASP 6.6.1", "run_in": "vdW-DF2", "as_run": ["VASP strained the relaxed crystal, in vdW-DF2."], "in_general": "The cell is strained slightly along each independent direction, its atoms are relaxed, and the elastic constants are read from the stresses, in the ground state's own method and magnetic order. The moduli are Hill's means for a dense polycrystal at 0 K. They say how a perfect crystal gives at first, and nothing of when it yields or breaks. Our DFT code, VASP or ABINIT gives the forces and stresses, and our own scripts fit the constants to them. Outside our DFT code they also relax the atoms, and they correct VASP's stress for its cutoff."}, "notes": ["VASP strained the relaxed crystal, in vdW-DF2."], "structure": {"cell": {"a": 8.992, "b": 5.564, "c": 4.93}, "sites": [["Si", "8b", 0.1769, 0.1514, 0], ["O", "4a", 0, 0.2147, 0.0527], ["N", "8b", 0.2181, 0.1236, 0.6561]], "relaxed_in": "vdW-DF2", "starting_structure": "a measured one from the Crystallography Open Database"}, "values": {"bulk_modulus_in_GPa": 128, "shear_modulus_in_GPa": 95, "Young's_modulus_in_GPa": 229}, "notes_on_the_results": {"notes": ["Elastic constants in GPa (atoms relaxed under strains of about 1%, x along a and y in the plane of a and b): C₁₁ = 295, C₁₂ = 75.8, C₁₃ = 48.4, C₂₂ = 237, C₂₃ = 25.3, C₃₃ = 329, C₄₄ = 137, C₅₅ = 59.5, C₆₆ = 72.0.", "A polycrystal, by Hill's mean: bulk modulus 128 GPa, shear modulus 95.4 GPa, Young's modulus 229 GPa, Poisson's ratio 0.20."]}, "run_times": {"this_calculation": ["The learned potential PET-OMat, finite-difference Hessian to precondition DFT's relaxation, 7 runs (10 atoms): 12 to 14 s each on 4 vCPUs (AMD EPYC), summing to 89 s.", "VASP, vdW-DF2 relaxation in a fixed cell for the elastic constants, 7 runs (10 atoms, 160 k-points): from 2.1 min to 6.2 min (both of those: 3 steps) on 16 vCPUs, summing to 22 min.", "Together these used 5.9 vCPU-hours."]}}